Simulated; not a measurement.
{"formula": "Sc4PdAg2Al", "space_group": "R-3m", "property": "orbital make-up of the electronic states", "method": {"name": "r²SCAN, with Löwdin's projections of the states", "program": "our DFT code", "known_error": "In our tests on 61 crystals, our DFT code and VASP agreed within 0.05 eV on a centre and 1 point on a share nine times in ten, but another choice of orbitals often changes a share by 10 to 60% of itself, and typically moves a centre by 0.1 eV, or by 0.3 for an early metal's d and 0.7 for a metal's p."}, "notes": ["Our DFT code projects the states on free atoms' orbitals, made orthogonal by Löwdin's method, and our own script averages over energy, so counts and shares are approximate.", "A shell's centre is the mean energy of the middle 80% of its filled states, over all its element's atoms, and its marks are the means around their 10% and 90% points. Its count includes its share of the bonds, so a formally empty shell has one too.", "Energies are from the Fermi level, and states are counted down to −12 eV, or −17 for Sc 3d and Al 3p. A shell may have gaps between its marks, so its centre is a mean and needn't be a level. Weight in a distant band can pull a mark far out, and the centre too.", "Densities of states are of both spins, and are converged to about 5%, except beside narrow peaks and in dips. Those at the Fermi level are averaged over about 0.1 eV, so beside a steep edge they take in its tail.", "The rest of the states lies in shells that aren't named, such as most elements' outer s, or in no orbital, as between the atoms. Most metals' empty p shells aren't projected on, so their neighbours' counts and shares take in part of that weight.", "The d shell of Sc is wide enough to take in part of the neighbours' states, so its weight in the filled states and at the Fermi level can be too high."], "structure": {"cell": {"a": 4.785, "c": 23.38}, "sites": [["Sc", "6c", 0, 0, 0.1199], ["Sc", "6c", 0, 0, 0.3715], ["Pd", "3a", 0, 0, 0], ["Ag", "6c", 0, 0, 0.2427], ["Al", "3b", 0, 0, 0.5]], "relaxed_in": "r²SCAN", "starting_structure": "a calculated one from the Alexandria database"}, "values": {"filled_shells": {"Sc 3d": {"electrons_per_atom": 1.8, "centre_eV": -1.88, "lower_mark_eV": -5.0, "upper_mark_eV": -0.2}, "Pd 4d": {"electrons_per_atom": 9.3, "centre_eV": -3.6, "lower_mark_eV": -4.3, "upper_mark_eV": -2.9}, "Ag 4d": {"electrons_per_atom": 9.7, "centre_eV": -5.48, "lower_mark_eV": -5.7, "upper_mark_eV": -4.8}, "Al 3p": {"electrons_per_atom": 2.9, "centre_eV": -2.21, "lower_mark_eV": -5.2, "upper_mark_eV": -0.7}}, "states_at_the_fermi_level_per_eV_per_atom": 0.73, "mean_states_per_eV_per_atom_in_ranges_from_the_fermi_level": {"−1.5 to 0 eV": 0.6, "−0.3 to 0 eV": 0.66, "0 to 0.3 eV": 0.7, "0 to 1.5 eV": 1.07}, "shares_at_the_fermi_level_percent": {"Sc 3d": 66, "Al 3p": 6, "Ag 4d": 3, "Pd 4d": 2, "the rest": 23}, "states_at_the_fermi_level_per_eV_per_atom_of_its_element": {"Sc 3d": 0.97, "Pd 4d": 0.13, "Ag 4d": 0.083, "Al 3p": 0.35}}, "ground_state": {"method": "r²SCAN", "program": "our DFT code", "energy_above_hull_meV_per_atom": 7, "magnetic_order": "none"}, "notes_on_the_results": {"notes": ["Within 1.5 eV of the Fermi level the density of states, per eV and atom and averaged over about 0.1 eV, is highest (1.61) at +1.30 eV. Within 1.5 eV of the Fermi level it is lowest (0.45) at −0.65 eV."]}, "run_times": {"this_property": ["Our DFT code, r²SCAN single point with density of states (8 atoms, 9×9×9 k-mesh, 16×16×16 k-mesh for the density of states): 20 s on 16 vCPUs (AMD EPYC)."]}}